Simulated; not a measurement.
{"step": "Al(iPr-amd)I* → AlI* + iPr-amd*", "abbreviations": {"iPr-amd": "N,N'-diisopropylacetamidinate, C8H17N2"}, "face": "η₂-CuAl(001)", "about": "Part of a network of reactions for the thermal atomic layer deposition of CuAl on itself. The slab was cut from the crystal at rev-vdW-DF2's lattice (a = 12.064, b = 4.085, c = 6.914 Å), and is 11.3 Å thick, with its lowest 70% of atoms held and Al and Cu outermost. That cell is monoclinic, with β = 124.9°. In rev-vdW-DF2 it had the lowest surface energy of 43 endings of 6 low-index faces that aren't polar, each in its smallest cell, at chemical potentials midway between those of the film's equilibria with its two neighbouring solids. In rev-vdW-DF2's tests of this slab with Cl, CO and an adatom, a finer k-mesh than the energies' moved an energy of adsorption by up to 0.02 eV (1.6%), a wider cell (where the site was the same) by 0.01 eV (1.1%), and more held layers by 0.05 eV (3.6%), where the percentages are of those energies' mean size. The film is taken to be this form of the crystal, though it may grow in another, or be amorphous.", "method": "Plane-wave PAW DFT in our DFT code. rev-vdW-DF2 made the structures and vibrations, from starts that learned potentials proposed, and r²SCAN+rVV10, optB88-vdW and RPBE are single points on those structures. optB88-vdW is close kin to rev-vdW-DF2, so their agreement shows little, and RPBE has no dispersion, so it binds large fragments too weakly. A star marks what is adsorbed. Each fragment is alone in its cell on a clean face, where a film that grows is crowded and rough. Energies are electronic, with no zero-point energy unless they say so. The slab is Al72Cu66, with its lowest 96 atoms held, in a cell of 1.48 nm² by 30 Å, with a dipole correction. Its k-mesh is 2×2 shifted for structures and 3×3 shifted for energies, which are extrapolated from a Gaussian smearing of 0.2 eV. Each energy had a search for lower electronic states. rev-vdW-DF2's also tested for a magnet, and the other methods have spin only where it found one. Wavenumbers are with the slab held still, so by the reduced mass the stretch of a bond to one of its atoms is too low, by up to about half where that atom is much the lighter. Reactants and products are each at their lowest found, and apart, from runs that aren't among those timed here. Atoms count as bonded within 1.22 times the sum of their covalent radii plus 0.1 Å, and hollows of different stacking aren't told apart.", "search": "The learned potential PET-MAD began 32 scans, and refined the lowest, which it also tried at 24 other places. Another learned potential climbed from 32 copies of the lowest tops. DFT tried 2 of the lowest paths, and a lower one may exist. Moves between sites and conformers are taken to be faster than the step. One calculator jumped between all these structures, which is the likely cause of any warning on its trajectory's energy.", "known_errors": ["Against 15 barriers of small molecules on Ru, Rh, Ir and NiAl, derived from measurements (three are those of functionals that match molecular beams, one of them RPBE), the mean absolute error was 0.41 eV (46% of the mean size) in rev-vdW-DF2, 0.50 (55%) in r²SCAN+rVV10, 0.35 (39%) in optB88-vdW and 0.16 (18%) in RPBE. On average rev-vdW-DF2 put the 7 from the gas 0.56 eV (77%) too low, the 5 splittings on the surface 0.29 eV (31%) too low and the 3 recombinations 0.28 eV (22%) too high. In rev-vdW-DF2, 29 differences between them of over 0.2 eV (0.87 on average) were 58% off, and 86% had the right sign. So rev-vdW-DF2 missed our pass mark (0.2 eV and 25%, with differences under 50% off and 85% right in sign). RPBE met it. Trends between faces are barely tested. No measured case had a halogen, a precursor or a large ligand, or was on Mo or a silicide.", "In all 26 whole reactions that were checked against tabulated enthalpies (of metal halides, carbonyls and RuO₄), all four methods put the way from the gaseous precursor to the film too far uphill, by a mean 1.6 to 1.9 eV a molecule (47% to 57% of the mean size). Their spread doesn't show this error, and how it's shared among the steps is unknown.", "A random 162 steps were searched again on PET-MAD alone, about three times as hard and from another seed. In rev-vdW-DF2 its top was over 0.1 eV lower (about 14% of a typical barrier) in 24, and that much higher in 11. Only 10 of the lower ones were converged saddles that lead to the products, and those were at most 0.5 eV lower.", "As a test of the program alone, VASP made r²SCAN+rVV10 single points on the same structures for 1099 steps of smaller fragments without spin. Its barriers differed from our DFT code's by a mean 0.004 eV (0.6% of their mean size), and by at most 0.03."], "outcome": "The top is a saddle that was converged on DFT's forces, with a negative curvature along its mode. DFT relaxations from its two sides gave the structures before and after it. Those could stop at 0.05 eV/Å, so either may be a shelf and no true minimum.", "top_above_the_reactants_eV": {"rev-vdW-DF2": 1.14, "r²SCAN+rVV10": 1.31, "optB88-vdW": 1.15, "RPBE": 0.85, "range": "0.46 eV, 41% of their mean size (0.17 eV without RPBE)"}, "reaction_energy_eV": {"rev-vdW-DF2": 0.21, "r²SCAN+rVV10": 0.38, "optB88-vdW": 0.24, "RPBE": -0.26, "range": "0.64 eV, 235% of their mean size (0.17 eV without RPBE)", "signs": "differ, but only by RPBE's"}, "rates": {"about": "By transition-state theory, at kT/h over the highest in free energy of the top and the two sides, with no tunnelling, diffusion or count of equivalent paths. Where two fragments meet, a constant is per site, and is to be multiplied by both coverages. The adsorbate's atoms vibrate harmonically on a rigid slab, with imaginary modes and those under 50 cm⁻¹ raised to that, which understates the entropy of what is loosely bound.", "°C": [200, 300, 400], "forward": {"rev-vdW-DF2_zero_point_change_to_the_top_eV": 0.02, "rev-vdW-DF2_prefactor_over_the_top_at_300_°C_per_s": "1.7e+14", "log10_rate_constant_per_s": {"rev-vdW-DF2": [1.9, 4.1, 5.6], "r²SCAN+rVV10": [0.1, 2.6, 4.4], "optB88-vdW": [1.7, 4.0, 5.5], "RPBE": [4.9, 6.6, 7.8], "range": [4.8, 4.0, 3.4], "range_without_RPBE": [1.8, 1.5, 1.2]}}, "backward": {"rev-vdW-DF2_zero_point_change_to_the_top_eV": 0.0, "rev-vdW-DF2_prefactor_over_the_top_at_300_°C_per_s": "1.1e+12", "log10_rate_constant_per_s": {"rev-vdW-DF2": [2.3, 4.0, 5.2], "r²SCAN+rVV10": [2.2, 3.9, 5.1], "optB88-vdW": [2.4, 4.1, 5.3], "RPBE": [0.3, 2.3, 3.8], "range": [2.1, 1.8, 1.5], "range_without_RPBE": [0.2, 0.2, 0.2]}}}, "in_rev-vdW-DF2": {"apart": {"Al(iPr-amd)I*": "Al to 2 Al and 1 Cu; C to 1 Al; N to 1 Al (×2)", "AlI*": "Al to 3 Al and 2 Cu; I to 1 Al", "iPr-amd*": "N to 1 Al (×2)"}, "along_the_path": {"before": {"eV_against_the_top_on_the_structures_mesh": -0.25, "parting_Al1–N18_Å": 2.04, "bonded": "Al to 2 Al and 1 Cu; N to 1 Al (×2)"}, "top": {"eV_against_the_top_on_the_structures_mesh": 0.0, "parting_Al1–N18_Å": 2.89, "bonded": "Al to 1 Al and 1 Cu; N to 1 Al (×2)"}, "after": {"eV_against_the_top_on_the_structures_mesh": -0.32, "parting_Al1–N18_Å": 4.46, "bonded": "Al to 2 Al and 2 Cu; N to 1 Al (×2)"}}, "at_the_top": {"bonds_to_the_slab_Å": {"Al1–Cu(s)": [2.36], "Al1–Al(s)": [2.52], "N7–Al(s)": [1.98], "N18–Al(s)": [2.03]}, "own_bonds_Å": {"C2–C6": 1.51, "C6–N7": 1.33, "N7–C8": 1.5, "C8–C10": 1.53, "C8–C14": 1.53, "C6–N18": 1.37, "N18–C19": 1.51, "C19–C21": 1.53, "C19–C25": 1.52, "Al1–I29": 2.56}, "bader_charge_e": -0.82, "bader_charges_e": {"Al1": 0.93, "C2": 0.01, "C6": 0.95, "N7": -1.36, "C8": 0.29, "C10": 0.01, "C14": 0.02, "N18": -1.31, "C19": 0.3, "C21": 0.0, "C25": 0.0, "I29": -0.71}, "work_function_eV": {"clean": 4.1, "with_it": 3.72}, "d_band_centre_of_the_bonded_atoms_when_clean_eV": -3.42, "largest_move_of_a_slab_atom_Å": 0.62, "wavenumbers_cm-1": "73i 12i 27 35 62 74 84 86 100 127 141 151 163 169 183 195 208 229 243 252 285 306 352 377 384 422 438 456 494 511 570 677 770 808 867 895 904 914 928 934 995 1001 1004 1088 1103 1110 1125 1149 1160 1291 1291 1305 1342 1347 1349 1360 1365 1367 1370 1410 1413 1417 1422 1431 1433 1442 1446 1454 1465 1489 2764 2907 2919 2929 2950 2954 2974 2976 2985 3002 3008 3009 3011 3014 3033 3055 3149", "structure_Å": "Al1 0.00 0.00 2.02; C2 -1.68 -3.14 4.23; H3 -1.29 -2.39 4.93; H4 -1.16 -4.08 4.43; H5 -2.74 -3.29 4.44; C6 -1.45 -2.69 2.80; N7 -0.41 -3.17 2.12; C8 0.57 -4.13 2.74; H9 1.30 -4.27 1.91; C10 0.05 -5.54 3.03; H11 -0.33 -5.68 4.05; H12 0.88 -6.26 2.90; H13 -0.75 -5.83 2.33; C14 1.42 -3.53 3.86; H15 0.88 -3.38 4.80; H16 2.26 -4.22 4.07; H17 1.85 -2.57 3.56; N18 -2.29 -1.74 2.27; C19 -3.23 -1.12 3.27; H20 -2.72 -1.14 4.24; C21 -4.57 -1.86 3.40; H22 -5.24 -1.59 2.57; H23 -4.45 -2.96 3.37; H24 -5.06 -1.58 4.34; C25 -3.49 0.36 3.01; H26 -4.11 0.76 3.83; H27 -2.56 0.95 2.95; H28 -4.05 0.51 2.07; I29 0.35 0.33 4.54; Cu(s) 1.15 -0.42 0.00; Al(s) -1.13 1.23 0.13; Al(s) 0.20 -2.73 0.29; Al(s) -2.93 -1.76 0.34"}}, "notes": ["Whatever has over nine atoms other than H is in a wider cell than the rest. Each energy is taken against its own cell's clean slab."], "run_times": ["a search for a fragment's poses with the learned potential PET-MAD (167 atoms): 1,777 s on 16 vCPUs (AMD EPYC).", "a search for a step's saddles with the learned potential PET-MAD (167 atoms): 3,311 s on 16 vCPUs (AMD EPYC).", "rev-vdW-DF2 search for a saddle and its ends in our DFT code, with the learned potential PET-MAD choosing the steps, 2 runs (167 atoms): 1,040 to 1,622 s each on 16 vCPUs (AMD EPYC).", "rev-vdW-DF2 relaxation of a slab in our DFT code (138 atoms): 83 s on 16 vCPUs (AMD EPYC).", "rev-vdW-DF2 single point on a slab in our DFT code, with a search for lower electronic states, 2 runs (138 atoms): 58 to 892 s each on 16 vCPUs (AMD EPYC, Intel Xeon).", "r²SCAN+rVV10 single point on a slab in our DFT code, with a search for lower electronic states, 2 runs (138 to 167 atoms): 311 to 1,016 s each on 16 vCPUs (AMD EPYC, Intel Xeon).", "optB88-vdW single point on a slab in our DFT code, with a search for lower electronic states, 2 runs (138 to 167 atoms): 105 to 238 s each on 16 vCPUs (AMD EPYC, Intel Xeon).", "RPBE single point on a slab in our DFT code, with a search for lower electronic states, 2 runs (138 to 167 atoms): 95 to 166 s each on 16 vCPUs (AMD EPYC, Intel Xeon).", "searches for saddles and their ends with a learned potential, and not DFT (167 atoms): 28 s on one shared H100.", "a run of our DFT code that needed more memory (167 atoms): 689 s on 16 vCPUs (AMD EPYC).", "rev-vdW-DF2 single point on a slab in our DFT code, with a search for lower electronic states (167 atoms): 513 s on 32 vCPUs (Intel Xeon).", "rev-vdW-DF2 force constants of an adsorbate by finite differences in our DFT code, 5 runs (167 atoms): 1,110 to 2,611 s each on 16 vCPUs (AMD EPYC, Intel Xeon)."]}